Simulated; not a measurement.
{"formula": "Rb4PuO4", "space_group": "C2/m", "property": "relaxed structure and formation energy", "method": {"name": "r²SCAN+rVV10", "program": "dft", "known_error": "On compounds of Pa to Cm in our tests, with or without rVV10, it missed over 50 measured formation enthalpies by 0.07 to 0.08 eV per atom and 147 volumes by 2.2% on average."}, "notes": ["A learned potential took the relaxation's first steps, and DFT finished it. No distortion of lower symmetry was looked for, except any that an order of spins or orbitals brings, so the crystal may be unstable against one.", "The values with spin–orbit coupling rest on a further run, with no atom moved and the spins started along c. All the others leave it out. With Pa to Cm we haven't tested the coupling's effect on the formation energy against measurement, and it can differ much between functionals and between programs.", "The hull is built from a list of measured and predicted phases of these elements, in the same method. Most of those were relaxed by a learned potential and then loosely by DFT, which in a few left the potential's cell as it was.", "In our tests the cohesive energies of Th to Cm missed by up to 1 eV per atom.", "The density takes Pu's mass number as 244.", "The states at the Fermi level are averaged over about 0.1 eV.", "A label such as Rb1 counts that element's sites, in the structure's order.", "The formation energy is relative to bcc Rb, distorted δ-Pu (not its usual form, antiferromagnetic in r²SCAN+rVV10, unlike the real metal) and O₂ molecules.", "Our list of phases has no other structure of this formula, so none was compared.", "A partly filled 5f shell has several states in r²SCAN, and a calculation can end in one that is up to 0.1 eV per atom above the lowest, with another gap and another ranking of the magnetic orders.", "The moments on plutonium are the spins alone, without the orbital moment, which opposes the spin and is usually as large or larger. The real moments on plutonium, and their order, may be quite different, or they may vanish.", "Plutonium has no stable isotope, so this crystal is radioactive.", "r²SCAN+rVV10 can give a metal moments that are too large, or that the real one lacks, and can choose the wrong order."], "structure": {"cell": {"a": 12.935, "b": 3.607, "c": 11.348, "beta": 109.68}, "sites": [["Rb", "4i", 0.2208, 0, 0.8507], ["Rb", "4i", 0.4279, 0, 0.6848], ["Pu", "2a", 0, 0, 0], ["O", "4i", 0.1195, 0, 0.1625], ["O", "4i", 0.422, 0, 0.0656]], "relaxed_in": "r²SCAN+rVV10", "before_relaxation": {"source": "a calculated one from the Alexandria database", "space_group": "C2/m", "cell": {"a": 13.209, "b": 3.635, "c": 11.442, "beta": 110.14}, "sites": [["Rb", "4i", 0.2219, 0, 0.8489], ["Rb", "4i", 0.426, 0, 0.6838], ["Pu", "2a", 0, 0, 0], ["O", "4i", 0.121, 0, 0.1646], ["O", "4i", 0.4234, 0, 0.0646]]}}, "values": {"formation_energy_eV_per_atom": -2.063, "energy_above_hull_meV_per_atom": 2, "cohesive_energy_eV_per_atom": 4.11, "band_gap_eV": 0.0, "states_at_fermi_level_per_eV_per_atom": 0.1, "unenhanced_sommerfeld_coefficient_mJ_per_K2_per_mol_of_atoms": 0.23, "density_g_per_cm3": 4.33, "volume_Å3_per_atom": 27.69, "magnetic_order": "antiferromagnetic", "kind_of_order_is_decided_in_this_method": true, "net_moment_μB_per_formula_unit": 0.0, "formation_energy_with_spin_orbit_eV_per_atom": -2.096, "band_gap_with_spin_orbit_eV": 0.0, "states_at_fermi_level_with_spin_orbit_per_eV_per_atom": 0.1, "dimensions_of_bonding": 2, "is_polar": false, "nearest_neighbours_Å": {"Pu–O": 1.97, "Rb–O": 2.71}, "neighbours": {"Rb1": "5 O (2 at 2.78, 1 at 2.91 and 2 at 2.96 Å)", "Rb2": "3 O (2 at 2.71 and 1 at 2.84 Å) [RbO₃, with angles of 66 and 83°]", "Pu": "6 O (2 at 1.97 and 4 at 2.31 Å, the nearest two 180° apart) [PuO₆ octahedron, uneven bonds, angles 77 to 103°]", "O1": "1 Pu at 1.97 Å and 4 Rb (2 at 2.71 and 2 at 2.78 Å)", "O2": "2 Pu at 2.31 Å (103° apart) and 4 Rb (1 at 2.84, 1 at 2.91 and 2 at 2.96 Å)"}, "shortest_distances_of_other_pairs_Å": {"Rb–Rb": 3.61, "Pu–Pu": 3.61, "Rb–Pu": 3.78}, "lowest_mixture_of_other_formulas": [{"formula": "Rb6PuO6", "space_group": "R-3", "share_of_atoms": 0.481, "formation_energy_eV_per_atom": -1.962, "structure_is_by_analogy": true}, {"formula": "Rb2PuO3", "space_group": "C2/m", "share_of_atoms": 0.444, "formation_energy_eV_per_atom": -2.521, "structure_is_by_analogy": true}, {"formula": "Rb", "share_of_atoms": 0.074}], "energy_above_that_mixture_meV_per_atom": 2}, "notes_on_the_results": {"notes": ["Through its 6 O, Pu shares edges with 2 Pu. That count leaves out Rb.", "The strongest bonds, judged by their lengths, form layers, and the shortest contact between those is Rb–Rb at 5.13 Å.", "The relaxed crystal is itself among the listed phases, one from Alexandria.", "Its electrons could fill whole bands, but these overlap the next by at least 1.07 eV. r²SCAN puts the filled 5f levels of plutonium too high and the empty ones too low, which can close a gap. Such salts are usually insulators, so the real crystal may well have a gap."]}, "run_times": {"relaxation_and_ground_state": ["The learned potential PET-OMat, first guess at the structure, which DFT may not use (9 atoms): 6 s on 4 vCPUs (AMD EPYC).", "r²SCAN+rVV10 single point (9 atoms, 48 k-points, spin-polarised): 4.1 min on 4 vCPUs (Intel Xeon).", "r²SCAN+rVV10 single point, 17 runs: from 6 s (9 atoms, 225 k-points, light settings) to 3.4 min (18 atoms, 108 k-points, spin-polarised, light settings) on 16 vCPUs, summing to 23 min.", "r²SCAN+rVV10 single point, 3 runs (spin-polarised, light settings): from 72 s (18 atoms, 120 k-points) to 3.4 min (36 atoms, 72 k-points) on 32 vCPUs, summing to 7.6 min.", "r²SCAN+rVV10 relaxation, 4 runs (spin-polarised): from 65 s (9 atoms, 400 k-points, 2 steps) to 2.5 min (9 atoms, 432 k-points, 2 steps) on 16 vCPUs, summing to 7.3 min.", "r²SCAN+rVV10 single point with band energies (18 atoms, 216 k-points, bands at 155 k-points, spin-polarised): 6.5 min on 16 vCPUs (Intel Xeon).", "r²SCAN+rVV10 single point with density of states (18 atoms, 45 k-points, 360-point k-mesh for the density of states, spin-polarised): 3.4 min on 16 vCPUs (Intel Xeon).", "r²SCAN+rVV10+SOC single point with density of states (18 atoms, 45 k-points, 360-point k-mesh for the density of states): 12 min on 16 vCPUs (Intel Xeon).", "Together these used 18 vCPU-hours."]}}